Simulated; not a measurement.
{"material": "amorphous Si₇₃Ge₂₇ oxide", "nominal_atomic_percent": {"Ge": 9.0, "O": 66.67, "Si": 24.33}, "how_its_cells_were_made": "The learned potential PET-MAD-S 1.6 cooled 6 melts of about 100 atoms (starting temperature 4200 to 4500 K) at 93 to 99 K/ps, with its pressure corrected to DFT's, to 45% of their starting temperature, and then to 300 K in a few ps. VASP, in r²SCAN+rVV10 without spin, then relaxed each glass's atoms and volume at 0 K. Springs kept the hot anions from pairing. So fast a quench leaves more disorder than a real glass has, and the composition may really crystallise or unmix.", "cells": 6, "density": {"method": "The volume that VASP's r²SCAN+rVV10 gave after the learned potential's quench.", "known_error": "It was 4% from the measured density (root mean square) in 45 oxide glasses and dense films.", "caution": "Some of these results are doubtful; see the notes after them.", "g_per_cm3": 2.61, "notes_on_the_results": {"caution": ["In cells 2, 4 and 6, 10 to 11% of the volume lies over 2.2 Å from any atom, where another cell of this glass has 3%. Such holes can put the density, the conductivity and the dielectric constants far under a dense film's."]}}, "thermal_conductivity": {"method": "Calculated by the harmonic theory of Allen and Feldman, in r²SCAN+rVV10 without spin, by our plane-wave PAW DFT code. That relaxed each cell's atoms again at its volume, to 0.003 eV/Å, and found its force constants by perturbation theory, at 500 eV and Γ. They were interpolated to 4×4×4 wavevectors, with the long-ranged forces of the Born charges. A mode's diffusivity sums its couplings to the others by the heat flux, and we gave that sum's delta function a Gaussian's standard deviation of 1.4 to 1.5 meV, which is four spacings of the lower half of the modes. The modes have Bose–Einstein statistics, and the structure is frozen at every temperature. Anharmonicity, the long free paths of sound waves, any electrons' heat and a film's interfaces are left out.", "known_error": "It usually reads low, and it failed its check on films. For about 55 bulk oxide glasses at room temperature, it gave a median 0.8 of the measured value, and 0.65 to 1.1 for eight in ten. About a quarter of those were measured as diffusivities, which we multiplied by our own heat capacities. For 19 oxide and nitride films the median was 0.8 too, but that range was 0.5 to 1.6, and it predicted the changes between one laboratory's films no better than assuming none. In–Zn and In–Ga–Zn oxides read 0.45 to 0.75, and no oxide of Hf or Zr could be checked. Other temperatures are nearly unchecked, and the cold values can be much lower still, as Si₃N₄'s was at 100 K.", "numerical_tests": "In tests on three to fourteen oxide cells each, other k-points, a higher cutoff or HSE06 moved the value at 300 K by under 2%. Twice the atoms moved Al₂O₃'s by 2%, and SiO₂'s by −1 ± 8%. VASP's force constants, with our own sum, agreed within 3% in two cells.", "cautions": ["Some of these results are doubtful; see the notes after them."], "at_300_k_w_per_m_k": 0.775, "its_standard_error_over_the_cells": 0.04, "by_cell_at_300_k_w_per_m_k": {"1": 0.861, "2": 0.786, "3": 0.764, "4": 0.682, "5": 0.894, "6": 0.662}, "thermal_diffusivity_at_300_k_mm2_per_s": 0.462, "by_temperature_w_per_m_k": {"100 K": 0.433, "150 K": 0.573, "200 K": 0.664, "250 K": 0.728, "300 K": 0.775, "400 K": 0.84, "500 K": 0.881, "600 K": 0.909}, "notes_on_the_results": {"cautions": ["In cell 5, some interpolated modes away from Γ are imaginary, and are left out."]}}, "minimum_thermal_conductivity": {"method": "Cahill and Pohl's formula, for comparison, with the speeds of sound from Voigt's averages of VASP's r²SCAN+rVV10 elastic constants. For those a learned potential proposed how the ions follow a strain.", "known_error": "For about 75 oxides and nitrides, the value at 300 K was a median 1.0 times the measured one, and 0.7 to 1.6 for eight in ten. Such cells' Young's moduli average about a fifth under the measured ones, so the speeds are probably a tenth low.", "longitudinal_and_transverse_speeds_km_per_s": [5.25, 3.16], "at_300_k_w_per_m_k": 0.93, "at_high_temperature_w_per_m_k": 1.0}, "thermodynamics": {"method": "Our harmonic sums over the same r²SCAN+rVV10 modes of our DFT code, at constant volume.", "known_error": "They weren't checked against measurements. They leave out anharmonicity, expansion, the glass transition and the configurational entropy.", "heat_capacity_j_per_g_k": {"100 K": 0.242, "150 K": 0.371, "200 K": 0.478, "250 K": 0.566, "300 K": 0.641, "400 K": 0.752, "500 K": 0.828, "600 K": 0.879}, "vibrational_entropy_at_300_k_j_per_k_and_mole_of_atoms": 15.3, "zero_point_energy_mev_per_atom": 98.1}, "vibrations": {"method": "Our sums over the same harmonic r²SCAN+rVV10 modes and Allen–Feldman diffusivities of our DFT code, with the cells pooled. A participation ratio is 1 where all atoms share a mode's energy equally.", "known_error": "They weren't checked against measurements. In four cells of various glasses, VASP's wavenumbers agreed within about 5 cm⁻¹ (root mean square). So small a cell describes the lowest band poorly, and overstates a localised mode's participation ratio.", "columns": ["per cent of the modes", "their mean diffusivity in mm²/s", "per cent of the conductivity at 300 K", "their mean participation ratio at Γ", "per cent of the infrared intensity at Γ, by the Born charges of every cell"], "by_wavenumber_per_cm": {"0 to 100": [7.2, 0.895, 22.3, 0.44, 0.1], "100 to 200": [12.5, 0.741, 31.0, 0.48, 0.5], "200 to 300": [13.3, 0.507, 21.1, 0.45, 2.5], "300 to 400": [13.0, 0.324, 11.8, 0.44, 5.4], "400 to 500": [10.2, 0.238, 5.9, 0.41, 7.5], "500 to 600": [5.7, 0.176, 2.1, 0.3, 2.9], "600 to 700": [6.1, 0.169, 1.7, 0.26, 3.4], "700 to 800": [6.3, 0.183, 1.5, 0.25, 4.6], "800 to 900": [5.3, 0.1, 0.6, 0.14, 8.2], "900 to 1000": [5.3, 0.088, 0.3, 0.11, 20.8], "1000 to 1100": [7.9, 0.195, 0.9, 0.21, 32.4], "1100 to 1200": [5.8, 0.25, 0.6, 0.17, 10.0], "1200 to 1300": [1.4, 0.143, 0.1, 0.08, 1.8]}}, "dielectric_response": {"method": "Perturbation theory in r²SCAN+rVV10 by our DFT code, on a shifted 2×2×2 mesh, with the ions' part from the harmonic modes at Γ. One soft mode can dominate that part in a cell, so these are medians over every cell.", "known_error": "These weren't themselves checked against measurements. In 356 oxide cells both constants were a median 2% above those of a method in VASP, whose static constant erred by about 25% against measured oxides. That one was 1.6 to 1.8 times too high for five of nine films with much La or Zr, and only 0.4 to 0.6 of the four highest measured constants, those of Nb₂O₅, SrTa₂O₆, LaLuO₃ and a bismuth borate.", "electronic_dielectric_constant": 2.22, "static_dielectric_constant": 4.1, "mean_born_charges_e": {"Ge": 3.18, "O": -1.61, "Si": 3.23}}, "run_times": ["r²SCAN+rVV10 relaxation, perturbation theory with a field and Allen–Feldman sums in our DFT code, 6 runs (99 to 102 atoms): 441 to 828 s each on 16 vCPUs (AMD EPYC)."]}